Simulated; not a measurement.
{"formula": "DyHg2", "space_group": "P6/mmm", "property": "magnetic ground state among collinear orders", "method": {"name": "r²SCAN", "program": "our DFT code", "known_error": "On metals with no moment on V to Ni or in an f shell in our tests, it told rightly whether a magnet has a net moment or is an antiferromagnet in 4 of 7, gave moments to 7 of 18 that have no magnetic order, and made weak magnets' moments several times too large. Its competing phases and elements may have used one too. Put on one zero, their energies agreed within 0.13 meV per atom in nine of ten, but about one magnetic run in fifty ended in another state."}, "notes": ["The moments are spins alone, and a site's is that within a sphere whose radius is about 0.4 of its atom's shortest bond.", "The values with spin–orbit coupling rest on a further run, with no atom moved and the spins started along c. All the others leave it out. That run, and the one without it on the same k-points, are VASP's in r²SCAN, since our DFT code can't add it with our PAW files that hold 4f electrons in the core. VASP's hold them there too.", "The polarisation is averaged over about 0.1 eV.", "Dy is calculated as trivalent, with its 4f electrons held in the core, so their moment and levels are left out. Its PAW file is pslibrary's, regenerated with an added f projector that was set by agreement with VASP.", "The ground state's values with spin–orbit coupling are our DFT code's without it, plus the changes that VASP finds in r²SCAN, since our DFT code can't add it with our PAW files that hold 4f electrons in the core."], "caution": "Some of these results are doubtful; see the notes after them.", "structure": {"cell": {"a": 4.861, "c": 3.455}, "sites": [["Dy", "1a", 0, 0, 0], ["Hg", "2d", "1/3", "2/3", 0.5]], "relaxed_in": "r²SCAN", "starting_structure": "a measured one from the Crystallography Open Database"}, "values": {"magnetic_order_without_4f_moments": "ferromagnetic", "kind_of_order_is_decided_in_this_method": true, "net_moment_without_4f_moments_μB_per_formula_unit": 0.21, "magnetisation_without_4f_moments_T": 0.034, "site_moments_without_4f_moments_μB": {"Dy": 0.12}, "spin_polarisation_at_fermi_level_percent_without_4f_moments": 22, "with_spin_orbit": {"net_spin_moment_without_4f_moments_μB_per_formula_unit": 0.21}, "without_it_on_the_same_k_points": {"net_spin_moment_without_4f_moments_μB_per_formula_unit": 0.21}, "list_of_orders": [{"order": "parallel spins", "energy_meV_per_magnetic_atom": 0}, {"order": "no moments", "energy_meV_per_magnetic_atom": 0.8}]}, "ground_state": {"method": "r²SCAN", "program": "our DFT code", "energy_above_hull_meV_per_atom": 13}, "notes_on_the_results": {"notes": ["By their coarse meshes of k-points, the list's energies can be several meV off.", "Its only moments lie outside the 4f shells of Dy. The real crystal's order would be set by the 4f moments, which are left out.", "Learned potentials relaxed some other structures of this formula and put them higher, and DFT didn't calculate them, so one may still be lower.", "DFT often gives a metal weak moments, outside its 4f shells, that the real one lacks, so this one's may not be real.", "This is the lowest state found from five collinear starts. The list's distances and energies, per Dy, are from rougher runs with fewer k-points, on the structure relaxed from parallel spins. With the two compared states relaxed and with the full k-points, the best other state lies 4.7 meV per Dy higher."]}}